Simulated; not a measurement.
{"formula": "CdCl2", "space_group": "R-3m", "property": "the gap in a hybrid that is tuned to an exact condition in this crystal", "method": {"name": "an optimally tuned hybrid, starting from the crystal as relaxed in r²SCAN+rVV10", "program": "Our DFT code; Quantum ESPRESSO 7.5 and the patched development version 8.0dev_s227 for the tuning; Wannier90 4.0.3", "run_in": "an optimally tuned hybrid with spin–orbit coupling", "in_general": "It is a PBE-based variant of Wing et al.'s hybrid (arXiv:2012.03278). Exact exchange has a share 1/ε∞ at long range. At short range it is tuned until removing an electron from a valence Wannier function costs its level's depth. Elements beyond Ni bring spin–orbit coupling. On 16 simple solids' measured cells, ours missed measured gaps by 0.13 eV on average, 0.4 at worst, allowing for omitted zero-point motion. Quantum ESPRESSO gives the energies, Wannier90 the function, pydefect the images' term and our DFT code the bands. Our own scripts find the share and the function's level and spread, and take spin–orbit coupling and off-mesh edges from a simpler hybrid.", "caveats": ["With r²SCAN's permittivity in place of a hybrid's, this version's gaps lay 0.1 eV under the published method's on average in 16 solids, and 0.3 eV under at most."]}, "notes": ["The crystal as relaxed in r²SCAN+rVV10 was calculated, with no atom moved, in a hybrid based on PBE whose share of exact exchange changes smoothly with the distance between electrons, from one value to another, and is half-way at 1.3 Å. That distance, set by a range parameter of 0.2 per bohr, is held fixed. Quantum ESPRESSO and Wannier90 tuned the share, and our DFT code gave the bands.", "The share at short range was tuned on a Wannier function of the topmost isolated valence bands (6 per formula unit), the one whose mean level was highest in a first trial. Its centre is at Cl, and its spread is 1.76 Å².", "This is the gap of a rigid lattice. Zero-point motion narrows MgO's by 0.5 eV and LiF's by 1.2 (Miglio et al., arXiv:2011.12765; Engel et al., arXiv:2205.04265)."], "structure": {"cell": {"a": 3.833, "c": 17.451}, "sites": [["Cd", "3a", 0, 0, 0], ["Cl", "6c", 0, 0, 0.2511]], "relaxed_in": "r²SCAN+rVV10", "starting_structure": "a measured one from the Crystallography Open Database"}, "values": {"band_gap_by_the_optimally_tuned_hybrid_in_eV": 6.5, "excess_of_the_least_direct_gap_over_the_band_gap_by_the_optimally_tuned_hybrid_in_eV": 0.19, "tuned_share_of_exact_exchange_at_short_range_in_%": 39.8, "spread_of_the_Wannier_function_that_it's_tuned_on_in_Å²": 1.76}, "notes_on_the_results": {"notes": ["At long range the share is 30.5%, the inverse of the electronic permittivity, which by perturbation theory in r²SCAN is 3.28, the mean of the principal values 2.93, 3.45 and 3.45.", "In exact theory, taking an electron out of the highest filled level costs just that level's depth. A solid's bands are too spread out to show whether a hybrid obeys this, so it is asked of the function. In a cell of 33 atoms, with 0.68 eV added for the hole's periodic images, taking the electron out cost 0.20 eV more than the depth at a share of 32%, and within 0.01 eV of the depth at a share of 40%. A straight line through those gives the tuned share, 39.8%. An error of a tenth in the images' term would move that by 2.6 points.", "Band gap in the tuned hybrid, with spin–orbit coupling: 6.50 eV, indirect, from the zone-boundary point k = (0, 0.5, 1) to Γ. The least direct gap is 6.69 eV, at Γ. Without the coupling the band gap is 6.52 eV. Here k is in the reciprocal axes of the conventional cell."]}, "run_times": {"this_calculation": ["Our DFT code, r²SCAN DFPT permittivity and Born charges with their ground state (3 atoms, 196 k-points, 256-point k-mesh for the field's response in a reduced basis): 68 s on 4 vCPUs (AMD EPYC).", "pydefect, image-charge correction: 2 s on 4 vCPUs (Intel Xeon).", "Our DFT code, PBE-based global hybrid single point with band energies (3 atoms, 108 k-points, bands at 3 k-points): 11 s on 16 vCPUs (AMD EPYC).", "Our DFT code, range-separated hybrid single point (3 atoms, 108 k-points): 4 s on 16 vCPUs (AMD EPYC).", "Our DFT code, r²SCAN+SOC single point with band energies (3 atoms, 108 k-points, with a search for the band edges over many further k-points): 45 s on 4 vCPUs (AMD EPYC).", "Our DFT code, PBE-based global hybrid+SOC single point (3 atoms, 108 k-points): 12 s on 16 vCPUs (AMD EPYC)."]}}